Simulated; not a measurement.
{"formula": "C6H15N3OP2", "space_group": "P-3", "property": "spin–orbit splittings at the band edges", "method": {"name": "r²SCAN with spin–orbit coupling", "program": "dft", "known_error": "In our tests on 11 semiconductors with no atom heavier than tellurium, r²SCAN's split-off energies were typically 5% under the measured ones (in Carrier and Wei, arXiv:cond-mat/0403409), while its gaps are usually too narrow, and its spin splittings have had only one test against measurement (Sakano et al., arXiv:1205.3005)."}, "notes": ["The bands, and so the gap, were made self-consistent with spin–orbit coupling, with no atom moved.", "The crystal has an inversion, which with time reversal keeps every level twofold, so no band's spins are split.", "Coordinates of k are in the reciprocal axes of the conventional cell.", "The remaining notes are on the crystal's structure and ground state.", "In a crystal of molecules, the gap in r²SCAN+rVV10 was typically 35 to 45% narrower than by G₀W₀ in our tests."], "values": {"r²SCAN_gap_without_the_coupling_eV": 4.58, "r²SCAN_gap_with_the_coupling_eV": 4.58, "valence_top_at": "near k = (0.36, −0.31, 0.28)", "conduction_bottom_at": "near k = (0, 0, 0.33)", "valence_spin_splitting_meV": 0, "valence_spin_splitting_coefficient_α_eV_Å": 0, "conduction_spin_splitting_meV": 0, "conduction_spin_splitting_coefficient_α_eV_Å": 0}, "structure": {"cell": {"a": 7.188, "c": 10.437}, "sites": [["C", "6g", 0.0369, 0.327, 0.1604], ["C", "6g", 0.2068, 0.8022, 0.6528], ["H", "6g", 0.0381, 0.356, 0.0576], ["H", "6g", 0.0489, 0.739, 0.6074], ["H", "6g", 0.0244, 0.3266, 0.6337], ["H", "6g", 0.0897, 0.2099, 0.1749], ["H", "6g", 0.1539, 0.4778, 0.2065], ["P", "2d", "1/3", "2/3", 0.5752], ["P", "2d", "1/3", "2/3", 0.8651], ["O", "2d", "1/3", "2/3", 0.432], ["N", "6g", 0.1801, 0.7546, 0.7905]], "relaxed_in": "r²SCAN+rVV10", "starting_structure": "a measured one from the Crystallography Open Database"}, "ground_state": {"method": "r²SCAN+rVV10", "program": "dft", "energy_above_hull_meV_per_atom": 193, "magnetic_order": "none"}, "notes_on_the_results": {"notes": ["Without the coupling, neither edge is a threefold level that lies clear of the other bands, so no split-off energy is given.", "The remaining notes are on the crystal's structure and ground state.", "Its volume ends 7% smaller than in the measured structure from which it began. The calculation leaves out thermal and zero-point expansion."]}, "run_times": {"this_property": ["r²SCAN single point (54 atoms, 24 k-points): 9 s on 4 vCPUs (AMD EPYC).", "r²SCAN single point (54 atoms, 81 k-points): 6 s on 16 vCPUs (AMD EPYC).", "r²SCAN single point with band energies, 3 runs (54 atoms, 24 k-points): from 7 s (bands at 26 k-points) to 37 s (bands at 50 k-points) on 16 vCPUs, summing to 51 s.", "r²SCAN+SOC single point with band energies (54 atoms, 24 k-points, with a search for the band edges over many further k-points): 15 s on 16 vCPUs (AMD EPYC).", "Together these used 20 vCPU-minutes."]}}